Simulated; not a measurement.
{"formula": "YSc3Ru2", "space_group": "P4/mmm", "property": "electric field gradients and quadrupole couplings", "method": {"name": "r²SCAN", "program": "dft", "known_error": "In our tests on 74 crystals, none a known magnet or with a U, 83 quadrupole couplings lay typically 10% from the measured ones, but small ones can be far off, and in four salts with nearly degenerate d orbitals Fe's Mössbauer splittings were mostly 1.6 to 3 times too large."}, "notes": ["The gradients are for atoms at rest. Vzz is the tensor's principal value of largest size. A coupling is the size of eQVzz/h, for the isotope's tabulated quadrupole moment Q (Stone, IAEA, INDC(NDS)-0833, 2021). A site's number counts its element's sites in the structure's order.", "The gradients are those of the magnetic state, whose order, uneven filling of the orbitals or slight distortion can give a site a gradient or an asymmetry that the structure's symmetry forbids. Where it makes a site's atoms differ, the largest is given. An NQR line leaves out the hyperfine field of that order, which would split it."], "caution": "Some of these results are doubtful; see the notes after them.", "values": {"sites": {"Y": {"Vzz_1e21_V_per_m2": -7.31, "asymmetry": 0.0}, "Sc1": {"Vzz_1e21_V_per_m2": -0.36, "asymmetry": 0.0, "Vzz_axis": "along c (towards a neighbouring Sc)", "isotope": "45Sc", "quadrupole_coupling_size_MHz": 1.89, "highest_NQR_line_MHz": 0.406}, "Sc2": {"Vzz_1e21_V_per_m2": 0.64, "asymmetry": 0.0, "Vzz_axis": "along c", "isotope": "45Sc", "quadrupole_coupling_size_MHz": 3.43, "highest_NQR_line_MHz": 0.735}, "Ru": {"Vzz_1e21_V_per_m2": 3.53, "asymmetry": 0.0, "isotope": "101Ru", "quadrupole_coupling_size_MHz": 39.3, "highest_NQR_line_MHz": 11.8}}}, "structure": {"cell": {"a": 3.249, "c": 11.648}, "sites": [["Y", "1a", 0, 0, 0], ["Sc", "1d", 0.5, 0.5, 0.5], ["Sc", "2h", 0.5, 0.5, 0.2363], ["Ru", "2g", 0, 0, 0.3595]], "relaxed_in": "r²SCAN", "starting_structure": "a calculated one from the Alexandria database"}, "ground_state": {"method": "r²SCAN", "program": "dft", "energy_above_hull_meV_per_atom": 54, "magnetic_order": "ferromagnetic", "kind_of_order_is_decided_in_this_method": false}, "notes_on_the_results": {"notes": ["At Y and Ru, a coarser mesh of k-points may change the gradient by up to a quarter, or by 0.04 × 10²¹ V/m² where it is small.", "The remaining notes are on the crystal's structure and ground state.", "The magnetic order is undecided, since the lowest states are too close to rank with confidence. DFT often gives a metal weak moments that the real one lacks, so this one's may not be real."]}, "run_times": {"this_property": ["r²SCAN single point with electric field gradients, 2 runs (6 atoms, spin-polarised): 33 s (1,536 k-points) and 40 s (3,240 k-points) on 16 vCPUs (AMD EPYC)."]}}